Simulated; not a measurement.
{"formula": "MnTi2SbO8", "space_group": "Cmmm", "property": "magnetocrystalline anisotropy and orbital moments", "method": {"name": "r²SCAN with spin–orbit coupling, in the projected form, by second variation", "program": "dft", "known_error": "Our tests hardly cover such a crystal, and so don't give its error. r²SCAN has no unique form for spins that can tilt. On 60 random magnets with small cells, in the DFT code but with older PAW data and coarser k-meshes, the spin–orbit part in its multicollinear form, which we trust less, differed from the projected form's by a median of 21%, and had the other sign for 6. In the projected form, second variation came within 10% of self-consistent runs for 56 of the 58 of those that had both."}, "notes": ["In the calculated order, spins are opposed in half of the Mn–Mn pairs at 4.67 Å and in all at 5.97 Å. The real crystal's pattern can be another.", "Spin–orbit coupling is added to the collinear state by second variation. In r²SCAN the spin moments within atomic spheres are Mn ±3.27 μB. This calculation leaves out the U, so its moments and gap differ from the ground state's. Without spin–orbit coupling, and on a rough k-mesh, the gap is about 0.9 eV.", "None of the insulators with first-row d³ or high-spin d⁵ ions that we set against measurement had a measured anisotropy over 0.3 meV per magnetic atom. Where the calculated one was larger, PBE and r²SCAN have differed by as much as a factor of two or three.", "The anisotropy is for 0 K, and includes the dipolar energy. We haven't tested the orbital moments against measurements.", "The remaining notes are on the crystal's structure and ground state.", "In our tests on oxides, the gap in r²SCAN with a U missed measured ones by 0.5 eV on average, and was about as often too wide as too narrow.", "r²SCAN+U can choose the wrong magnetic order, or give one to a crystal that really has none."], "caution": "Some of these results are doubtful; see the notes after them.", "structure": {"cell": {"a": 6.547, "b": 6.652, "c": 5.97}, "sites": [["Mn", "2a", 0, 0, 0], ["Ti", "4l", 0, 0.5, 0.2388], ["Sb", "2d", 0, 0, 0.5], ["O", "4i", 0, 0.3161, 0], ["O", "4j", 0, 0.3038, 0.5], ["O", "8o", 0.1946, 0, 0.2475]], "relaxed_in": "r²SCAN+U (U = 1.7 eV on Mn and 1.4 eV on Ti)", "starting_structure": "a calculated one from the Alexandria database"}, "values": {"anisotropy_constant_MJ_per_m3": 0.85, "anisotropy_energy_meV_per_magnetic_atom": 0.69, "easy_axis": "[0.03 1 0]", "hard_axis": "c", "direction_is_clear_of_the_known_error": null, "orbital_moments_μB": {"spins along [0.03 1 0]": {"Mn": -0.024}, "spins along [1 −0.03 0]": {"Mn": -0.004}}}, "ground_state": {"method": "r²SCAN+U", "program": "dft", "energy_above_hull_meV_per_atom": 7, "magnetic_order": "antiferromagnetic"}, "notes_on_the_results": {"notes": ["These values may be far off, even in sign, since it is an insulator whose Mn has 4 of one spin's d orbitals, and none of the other's, over 80% full.", "The easiest direction comes out as [0.03 1 0]. Spins along [1 −0.03 0] cost 0.69 meV per magnetic atom more, and along c, the hardest, 0.72. The barrier between the first two is K = 0.85 MJ/m³. The order has less symmetry than the crystal, and this is for the domain whose spins are reversed by the shortest step along [1 −1 0] and kept by that along [110].", "In meV per magnetic atom, the energy along [1 −0.03 0] less that along [0.03 1 0] is made of +0.69 from spin–orbit coupling in second variation and +0.01 from the dipolar fields between the atoms (without a sample's shape). Half the change in each element's spin–orbit energy is Mn +0.70, Ti +0.01, Sb +0.01, O −0.02. That splits what two elements cause together equally between them, and would add up to the first part if second order were exact.", "Orbital moments are means over a site's atoms, projected on orthogonalised (Löwdin) atomic orbitals, in second variation, and positive where parallel to the atom's spin.", "The dipolar part is summed over the spin density of the run without spin–orbit coupling. It leaves out each atom's field on itself, taking an atom to be all the points that lie nearest to it.", "In its projected form, r²SCAN sees the spin density only along the direction that is being tested, so a tilt of the spins away from that direction has no exchange field.", "The finest k-mesh has 432 points, with a smearing of 0.05 eV. The directions are compared by their free energies at that smearing. The PAW data and the cutoff, of 594 eV, are the defaults of the DFT code."]}, "run_times": {"this_property": ["r²SCAN single point, 2 runs (24 atoms, spin-polarised): 57 s (45 k-points) and 76 s (54 k-points) on 4 vCPUs (Intel Xeon).", "NumPy and SciPy, dipolar sum over the spin density: 42 s on 4 vCPUs (Intel Xeon).", "r²SCAN single point with force-theorem magnetic anisotropy, continued from the converged state (24 atoms, 54 k-points, 432-point k-mesh for the non-self-consistent bands, spin-polarised): 16 min on 4 vCPUs (Intel Xeon).", "Together these used 75 vCPU-minutes."]}}